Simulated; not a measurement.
{"formula": "Ba2MgIn3", "space_group": "Fmmm", "property": "orbital make-up of the electronic states", "method": {"name": "r²SCAN, with Löwdin's projections of the states", "program": "our DFT code", "known_error": "In our tests on 61 crystals, our DFT code and VASP agreed within 0.05 eV on a centre and 1 point on a share nine times in ten, but another choice of orbitals often changes a share by 10 to 60% of itself, and typically moves a centre by 0.1 eV, or by 0.3 for an early metal's d and 0.7 for a metal's p."}, "notes": ["Our DFT code projects the states on free atoms' orbitals, made orthogonal by Löwdin's method, and our own script averages over energy, so counts and shares are approximate.", "A shell's centre is the mean energy of the middle 80% of its filled states, over all its element's atoms, and its marks are the means around their 10% and 90% points. Its count includes its share of the bonds, so a formally empty shell has one too.", "Energies are from the Fermi level, and states are counted down to −17 eV. A shell may have gaps between its marks, so its centre is a mean and needn't be a level. Weight in a distant band can pull a mark far out, and the centre too.", "Densities of states are of both spins, and are converged to about 5%, except beside narrow peaks and in dips. Those at the Fermi level are averaged over about 0.1 eV, so beside a steep edge they take in its tail.", "The rest of the states lies in shells that aren't named, such as most elements' outer s, or in no orbital, as between the atoms. Most metals' empty p shells aren't projected on, so their neighbours' counts and shares take in part of that weight.", "The empty d shell of Ba is projected on for the shares, and not for the counts.", "The d shell of Ba is wide enough to take in part of the neighbours' states, so its weight at the Fermi level can be too high.", "These states are calculated without spin–orbit coupling, which would split Ba 5p and In 5p."], "caution": "The crystal's structure or ground state is in some doubt; see the notes after the results.", "structure": {"cell": {"a": 8.83, "b": 10.383, "c": 17.974}, "sites": [["Ba", "8f", 0.25, 0.25, 0.25], ["Ba", "8g", 0.2445, 0, 0], ["Mg", "8i", 0, 0, 0.1682], ["In", "8i", 0, 0, 0.3338], ["In", "16m", 0, 0.2465, 0.4163]], "relaxed_in": "r²SCAN", "starting_structure": "a calculated one from the Alexandria database"}, "values": {"filled_shells": {"Ba 5p": {"electrons_per_atom": 6.0, "centre_eV": -13.96, "lower_mark_eV": -14.2, "upper_mark_eV": -13.8}, "In 5s": {"electrons_per_atom": 1.4, "centre_eV": -5.39, "lower_mark_eV": -6.8, "upper_mark_eV": -2.8}, "In 5p": {"electrons_per_atom": 2.8, "centre_eV": -1.63, "lower_mark_eV": -5.7, "upper_mark_eV": -0.4}}, "states_at_the_fermi_level_per_eV_per_atom": 0.37, "mean_states_per_eV_per_atom_in_ranges_from_the_fermi_level": {"−1.5 to 0 eV": 0.68, "−0.3 to 0 eV": 0.44, "0 to 0.3 eV": 0.51, "0 to 1.5 eV": 0.56}, "shares_at_the_fermi_level_percent": {"In 5p": 52, "Ba 5d": 41, "In 5s": 1, "the rest": 6}, "states_at_the_fermi_level_per_eV_per_atom_of_its_element": {"Ba 5d": 0.45, "In 5s": 0.008, "In 5p": 0.39}}, "ground_state": {"method": "r²SCAN", "program": "our DFT code", "energy_above_hull_meV_per_atom": 58, "magnetic_order": "none"}, "notes_on_the_results": {"notes": ["Within 1.5 eV of the Fermi level the density of states, per eV and atom and averaged over about 0.1 eV, is highest (0.91) at −0.60 eV. It stays above half of that from −1.68 to −0.18 eV, which reaches beyond those 1.5 eV. Within 1.5 eV of the Fermi level it is lowest (0.36) at −0.05 eV.", "The remaining notes are on the crystal's structure and ground state.", "Another structure of this formula, one from Alexandria in space group Cm, lies 53 meV per atom below the crystal."]}, "run_times": {"this_property": ["Our DFT code, r²SCAN single point with density of states, 2 runs (12 atoms, 6×6×6 k-mesh, 11×11×11 k-mesh for the density of states): 87 s to 1.9 min each on 16 vCPUs (Intel Xeon).", "Of these, the runs added for the analysis of the shells (methods run: r²SCAN) used 23 vCPU-minutes.", "Of these, the runs added for the analysis of the Fermi level (methods run: r²SCAN) used 30 vCPU-minutes.", "A calculation may also rest on runs that weren't added for it."]}}